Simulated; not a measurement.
{"material": "amorphous Si₅₈Ba₂₆Zr₁₆ oxide", "nominal_atomic_percent": {"Ba": 9.49, "O": 63.5, "Si": 21.17, "Zr": 5.84}, "how_its_cells_were_made": "The learned potential PET-MAD-S 1.6 cooled 6 melts of about 99 atoms (starting temperature 3800 to 4400 K) at 83 to 96 K/ps, with its pressure corrected to DFT's, to 45% of their starting temperature, and then to 300 K in a few ps. VASP, in r²SCAN+rVV10 without spin, then relaxed each glass's atoms and volume at 0 K. Springs kept the hot anions from pairing. So fast a quench leaves more disorder than a real glass has, and the composition may really crystallise or unmix.", "cell": "Number 1 of 6. One cell's values scatter about the glass's.", "atoms_in_the_cell": {"Ba": 9, "O": 63, "Si": 21, "Zr": 6}, "structure": {"method": "A learned potential's quench, last relaxed in r²SCAN+rVV10 by our DFT code.", "cubic_cell_side_angstrom": 11.452, "positions_angstrom": {"Ba": [[11.43, 4.63, 3.76], [2.48, 10.01, 7.5], [9.77, 0.82, 1.92], [0.81, 9.18, 3.26], [6.6, 6.16, 9.51], [4.2, 7.25, 3.87], [4.25, 8.94, 0.23], [3.87, 4.15, 0.25], [5.3, 1.57, 8.2]], "O": [[6.91, 5.59, 3.05], [1.44, 5.41, 0.6], [3.79, 6.23, 10.13], [10.52, 5.59, 8.9], [8.3, 2.31, 6.75], [3.54, 1.7, 10.06], [9.11, 11.34, 6.23], [4.46, 5.5, 7.78], [6.96, 0.83, 10.39], [6.2, 3.87, 6.87], [10.19, 9.85, 1.97], [7.25, 9.72, 4.81], [3.69, 3.3, 6.63], [0.86, 0.75, 10.21], [11.29, 0.18, 4.65], [10.44, 3.08, 8.96], [4.75, 10.75, 4.59], [4.82, 5.27, 5.08], [6.09, 3.36, 10.21], [5.87, 1.98, 1.01], [2.31, 0.27, 4.29], [8.28, 2.72, 0.25], [1.53, 2.12, 8.27], [8.33, 10.15, 11.27], [0.56, 1.87, 2.79], [0.1, 7.38, 6.94], [8.9, 1.64, 4.2], [8.85, 3.97, 2.46], [4.79, 10.47, 8.17], [6.73, 0.7, 5.58], [8.56, 4.68, 7.62], [1.49, 3.2, 10.74], [0.78, 6.99, 9.98], [7.62, 5.28, 0.55], [7.86, 7.68, 1.66], [1.21, 2.47, 5.27], [8.94, 7.42, 6.17], [10.94, 7.0, 4.38], [5.86, 8.6, 9.89], [4.29, 1.33, 2.95], [10.25, 4.46, 0.2], [7.34, 10.47, 8.65], [3.39, 10.16, 2.44], [8.08, 4.3, 4.99], [1.84, 6.64, 2.83], [2.56, 7.24, 7.81], [1.74, 8.13, 0.7], [9.38, 0.4, 9.54], [11.08, 9.05, 10.62], [11.03, 4.14, 6.66], [6.44, 2.97, 3.32], [6.46, 8.47, 7.37], [5.39, 6.64, 1.21], [9.61, 9.19, 8.02], [1.98, 4.83, 8.67], [1.83, 5.51, 5.9], [0.07, 11.31, 7.25], [2.19, 8.21, 5.47], [10.96, 7.12, 1.41], [8.91, 7.41, 10.33], [2.26, 9.33, 9.91], [10.54, 9.36, 5.5], [6.63, 0.26, 3.0]], "Si": [[6.92, 6.39, 1.61], [10.46, 7.68, 5.7], [7.54, 4.16, 3.47], [3.16, 5.98, 8.69], [8.81, 4.18, 0.8], [1.99, 1.91, 9.88], [1.01, 1.29, 4.19], [6.35, 10.99, 4.47], [1.68, 7.03, 6.42], [10.67, 10.91, 5.95], [4.73, 4.55, 6.46], [8.05, 11.08, 10.02], [5.84, 1.64, 2.59], [8.3, 1.19, 5.56], [10.13, 4.34, 7.96], [6.8, 2.28, 11.13], [1.09, 6.76, 1.42], [1.16, 8.46, 10.64], [7.76, 3.83, 6.5], [3.66, 11.33, 3.47], [5.97, 9.47, 8.58]], "Zr": [[10.33, 7.72, 9.12], [11.01, 1.12, 8.81], [9.45, 8.56, 0.74], [0.41, 4.86, 10.42], [1.67, 3.65, 6.85], [8.15, 9.2, 6.65]]}}, "density": {"method": "The volume that VASP's r²SCAN+rVV10 gave after the learned potential's quench.", "known_error": "It was 4% from the measured density (root mean square) in 45 oxide glasses and dense films.", "g_per_cm3": 3.74}, "thermal_conductivity": {"method": "Calculated by the harmonic theory of Allen and Feldman, in r²SCAN+rVV10 without spin, by our plane-wave PAW DFT code. That relaxed the cell's atoms again at its volume, to 0.003 eV/Å, and found its force constants by perturbation theory, at 500 eV and Γ. They were interpolated to 4×4×4 wavevectors, with the long-ranged forces of the Born charges. A mode's diffusivity sums its couplings to the others by the heat flux, and we gave that sum's delta function a Gaussian's standard deviation of 1.3 meV, which is four spacings of the lower half of the modes. The modes have Bose–Einstein statistics, and the structure is frozen at every temperature. Anharmonicity, the long free paths of sound waves, any electrons' heat and a film's interfaces are left out.", "known_error": "It usually reads low, and it failed its check on films. For about 55 bulk oxide glasses at room temperature, it gave a median 0.8 of the measured value, and 0.65 to 1.1 for eight in ten. About a quarter of those were measured as diffusivities, which we multiplied by our own heat capacities. For 19 oxide and nitride films the median was 0.8 too, but that range was 0.5 to 1.6, and it predicted the changes between one laboratory's films no better than assuming none. In–Zn and In–Ga–Zn oxides read 0.45 to 0.75, and no oxide of Hf or Zr could be checked. Other temperatures are nearly unchecked, and the cold values can be much lower still, as Si₃N₄'s was at 100 K.", "at_300_k_w_per_m_k": 0.534, "along_x_y_and_z_at_300_k_w_per_m_k": [0.603, 0.525, 0.474], "by_temperature_w_per_m_k": {"100 K": 0.307, "150 K": 0.396, "200 K": 0.457, "250 K": 0.501, "300 K": 0.534, "400 K": 0.581, "500 K": 0.611, "600 K": 0.631}}, "dielectric_response": {"method": "Perturbation theory in r²SCAN+rVV10 by our DFT code, on a shifted 2×2×2 mesh, with the ions' part from the harmonic modes at Γ. One soft mode can dominate that part in a cell.", "known_error": "These weren't themselves checked against measurements. In 356 oxide cells both constants were a median 2% above those of a method in VASP, whose static constant erred by about 25% against measured oxides. That one was 1.6 to 1.8 times too high for five of nine films with much La or Zr, and only 0.4 to 0.6 of the four highest measured constants, those of Nb₂O₅, SrTa₂O₆, LaLuO₃ and a bismuth borate.", "electronic_dielectric_constant": 2.81, "static_dielectric_constant": 9.2, "mean_born_charges_e": {"Ba": 2.67, "O": -1.87, "Si": 3.2, "Zr": 4.42}}, "run_times": ["r²SCAN+rVV10 relaxation, perturbation theory with a field and Allen–Feldman sums in our DFT code (99 atoms): 529 s on 16 vCPUs (Intel Xeon)."]}